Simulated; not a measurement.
{"formula": "CuH", "space_group": "P6_3mc", "property": "relaxed structure and ground state", "method": {"name": "BEEF-vdW", "program": "VASP 6.6.1", "in_general": "The crystal is relaxed with density functional theory in VASP, a plane-wave PAW code, using BEEF-vdW, a nonlocal van der Waals functional that was trained on molecules, solids and surfaces, with spin. DFT starts from a learned potential's guess (PET-MAD or PET-OMat) where that lies near the starting structure, and from the starting structure too where the guess goes far. A few collinear magnetic orders are tried wherever a moment survives, and the relaxation keeps the starting symmetry unless such an order lowers it. All this is at 0 K, for perfectly ordered crystals, without zero-point energy, spin–orbit coupling or a Hubbard U. VASP gives the energies, forces and stresses, and our own optimiser moves the atoms and the cell, with the stress corrected for the finite cutoff."}, "values": {"volume_Å3_per_atom": 8.38, "density_g_per_cm3": 6.39, "formation_energy_eV_per_atom": 0.219, "band_gap_eV": 0.62, "least_direct_gap_eV": 1.75, "magnetic_order": "none"}, "structure": {"cell": {"a": 2.887, "c": 4.644}, "sites": [["Cu", "2b", "1/3", "2/3", 0], ["H", "2b", "1/3", "2/3", 0.3791]], "relaxed_in": "BEEF-vdW", "starting_structure": "a measured one from the Crystallography Open Database", "before_relaxation": {"space_group": "P6_3mc", "cell": {"a": 2.893, "c": 4.614}, "sites": [["Cu", "2b", "1/3", "2/3", 0], ["H", "2b", "1/3", "2/3", 0.385]]}}, "measured": ["Measured at an unlisted temperature: a = 2.893 Å and c = 4.614 Å (Wyckoff, Crystal Structures, volume 1, 1963; COD 9008866). The relaxed volume is 0.2% larger. In the measured cell, the relaxed fractional coordinates put every atom within 0.02 Å of its measured place."], "notes_on_the_results": {"notes": ["Relaxed CuH: space group P6_3mc, 4 atoms in the primitive cell, 8.38 Å³ per atom, 6.39 g/cm³", "Neighbours: Cu has 4 H at 1.76 Å and 12 Cu (6 at 2.86 and 6 at 2.89 Å) [CuH₄ tetrahedron]. H has 4 Cu at 1.76 Å.", "Formation energy: 0.219 eV per atom, from fcc Cu (space group Fm-3m) and H₂ molecules.", "Magnetism: no moments survive from a start with parallel spins.", "Band gap (BEEF-vdW): 0.62 eV, indirect, from a point near k = (0.25, 0.24, 0) to Γ. The least direct gap is 1.75 eV, at a point near k = (0.33, 0.32, 0). Here k is in the reciprocal axes of the conventional cell."]}, "run_times": {"this_calculation": ["VASP, BEEF-vdW single point, 3 runs (4 atoms): from 11 s (196 k-points, spin-polarised, light settings) to 18 s (800 k-points) on 16 vCPUs (Intel Xeon), summing to 44 s.", "The learned potential PET-OMat, finite-difference Hessian to precondition DFT's relaxation (4 atoms): 9 s on 4 vCPUs (AMD EPYC).", "VASP, BEEF-vdW relaxation (4 atoms, 320 k-points, 4 steps): 38 s on 16 vCPUs (Intel Xeon).", "VASP, BEEF-vdW single point with band energies, 4 runs (4 atoms, 700 k-points): from 16 s (bands at 14 k-points) to 35 s (bands at 383 k-points) on 16 vCPUs, summing to 94 s.", "Together these used 48 vCPU-minutes."]}}